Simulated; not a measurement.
{"formula": "Rb2TcI5Br", "space_group": "I4mm", "property": "electric field gradients and quadrupole couplings", "method": {"name": "r²SCAN+rVV10", "program": "dft", "known_error": "In our tests on 74 crystals, none a known magnet or with a U, 83 quadrupole couplings lay typically 10% from the measured ones, but small ones can be far off, and in four salts with nearly degenerate d orbitals Fe's Mössbauer splittings were mostly 1.6 to 3 times too large."}, "notes": ["The gradients are for atoms at rest. Vzz is the tensor's principal value of largest size. A coupling is the size of eQVzz/h, for the isotope's tabulated quadrupole moment Q (Stone, IAEA, INDC(NDS)-0833, 2021). A site's number counts its element's sites in the structure's order.", "Spin–orbit coupling is left out, which can move the gradients at and beside I. In our tests it moved some heavy elements' by next to nothing, and Bi's in Bi₂Se₃ by over half.", "The gradients are those of the magnetic state, whose order, uneven filling of the orbitals or slight distortion can give a site a gradient or an asymmetry that the structure's symmetry forbids. Where it makes a site's atoms differ, the largest is given. An NQR line leaves out the hyperfine field of that order, which would split it.", "The remaining notes are on the crystal's structure and ground state.", "Without a U, the gap in r²SCAN+rVV10 of a compound with moments on an open d shell can be several times too narrow.", "With spin–orbit coupling a gap in r²SCAN+rVV10 is usually too narrow, so it needn't be nearer the real one than the gap without.", "r²SCAN+rVV10 can choose the wrong magnetic order, or give one to a crystal that really has none."], "values": {"sites": {"Rb": {"Vzz_1e21_V_per_m2": 0.32, "asymmetry": 0.45, "isotope": "87Rb", "quadrupole_coupling_size_MHz": 1.03, "highest_NQR_line_MHz": 0.532}, "Tc": {"Vzz_1e21_V_per_m2": -1.44, "asymmetry": 0.13, "isotope": "99Tc", "quadrupole_coupling_size_MHz": 4.49, "highest_NQR_line_MHz": 0.748}, "I1": {"Vzz_1e21_V_per_m2": 49.4, "asymmetry": 0.0, "isotope": "127I", "quadrupole_coupling_size_MHz": 822, "highest_NQR_line_MHz": 247}, "I2": {"Vzz_1e21_V_per_m2": 47.9, "asymmetry": 0.04, "isotope": "127I", "quadrupole_coupling_size_MHz": 796, "highest_NQR_line_MHz": 239}, "Br": {"Vzz_1e21_V_per_m2": 30.0, "asymmetry": 0.0, "Vzz_axis": "along c (towards a neighbouring Tc)", "isotope": "79Br", "quadrupole_coupling_size_MHz": 224, "highest_NQR_line_MHz": 112}}}, "structure": {"cell": {"a": 7.937, "c": 10.959}, "sites": [["Rb", "4b", 0, 0.5, 0], ["Tc", "2a", 0, 0, 0.2473], ["I", "2a", 0, 0, 0.495], ["I", "8c", 0.2441, 0.2441, 0.2496], ["Br", "2a", 0, 0, 0.0162]], "relaxed_in": "r²SCAN+rVV10", "starting_structure": "a calculated one from the Alexandria database"}, "ground_state": {"method": "r²SCAN+rVV10", "program": "dft", "energy_above_hull_meV_per_atom": 6, "magnetic_order": "antiferromagnetic"}, "notes_on_the_results": {"notes": ["By Löwdin's projections, Br's p orbital along the axis of Vzz holds 1.63 electrons, and the two across it 1.91 each on average. These counts move charge from anions to cations, so they compare only between sites with like neighbours, and to about 0.03 electron. In our tests such counts followed large changes of a gradient, but not always those of about 10%."]}, "run_times": {"this_property": ["r²SCAN+rVV10 single point with electric field gradients (18 atoms, 64 k-points, spin-polarised): 50 s on 16 vCPUs (Intel Xeon).", "r²SCAN+rVV10 single point (18 atoms, 64 k-points, spin-polarised): 73 s on 16 vCPUs (Intel Xeon).", "Together these used 33 vCPU-minutes."]}}